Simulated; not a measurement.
{"formula": "Fe2SiO4", "space_group": "R-3", "property": "electronic permittivity and Born charges", "method": {"name": "HSE06 perturbation theory, with the ions held, on the structure from r²SCAN+U (U = 2.5 eV on Fe), in its magnetic order and averaged over that order's domains", "program": "dft", "known_error": "In our tests of HSE06 on 15 magnetic insulators, beside four in which it gave no value or didn't finish, the electronic permittivity was typically 6% from the measured one, and no crystal's mean error was much over 10%, except in two compounds of Eu, whose values were 20 and 51% too high."}, "notes": ["The indices and the reflectance, at normal incidence, hold well below the gap and above the vibrations, and the polarisability is by Clausius and Mossotti's relation. A single permittivity is a mean over directions, and the single index and the reflectance follow from the mean electronic permittivity. The principal indices are listed lowest first, and the birefringence is their spread.", "Tensors have x along a and y in the plane of a and b, and a Born tensor is that of the atom at its site's listed position, with a row for each direction of the field. An element's sites are numbered in the structure's order.", "The structure's stability wasn't tested in HSE06.", "The remaining notes are on the crystal's structure and ground state.", "The measured crystal that matches it was made under high pressure, and may be only metastable at normal pressure.", "A real form can lie above another if it is made at high pressure or temperature. DFT can also misrank two forms, as r²SCAN puts rutile above anatase, and hcp Co above bcc.", "In our tests on oxides, the gap in r²SCAN with a U missed measured ones by 0.5 eV on average, and was about as often too wide as too narrow.", "r²SCAN+U can choose the wrong magnetic order, or give one to a crystal that really has none.", "With a U, an order of the d orbitals can distort a crystal far more than it really does."], "caution": "The crystal's structure or ground state is in some doubt; see the notes after the results.", "values": {"electronic_permittivity": 3.86, "refractive_index": 1.97, "principal_refractive_indices": [1.949, 1.974, 1.974], "birefringence": 0.025, "reflectance_below_the_gap": 0.106, "electronic_polarisability_Å3_per_formula_unit": 8.18, "electronic_permittivity_tensor": [[3.9, 0, 0], [0, 3.9, 0], [0, 0, 3.8]], "born_charges_e": [{"site": "Fe1", "mean": 2.29, "tensor": [[2.41, -0.02, 0], [0.02, 2.41, 0], [0, 0, 2.05]]}, {"site": "Fe2", "mean": 2.35, "tensor": [[2.46, 0.31, -0.14], [0.26, 2.16, 0.03], [-0.11, 0.03, 2.44]]}, {"site": "Si", "mean": 3.53, "tensor": [[3.54, 0.01, 0], [-0.01, 3.54, 0], [0, 0, 3.52]]}, {"site": "O1", "mean": -2.03, "tensor": [[-1.71, 0.03, 0], [-0.03, -1.71, 0], [0, 0, -2.67]]}, {"site": "O2", "mean": -2.06, "tensor": [[-2.37, -0.4, -0.26], [-0.35, -1.95, -0.15], [-0.21, -0.18, -1.84]]}]}, "measured": ["Measured on Fe2SiO4 (Pnma): electronic permittivity 3.5 (along b, 295 K, oscillator fit to polarized infrared reflectance).", "Measured on Fe2SiO4 (Pnma): electronic permittivity 3.35 (along a, 295 K, oscillator fit to polarized infrared reflectance).", "Measured on Fe2SiO4 (fayalite): refractive index 1.8642 (at 589 nm, mineral).", "Measured on Fe2SiO4 (fayalite, Pnma): refractive index 1.86 (at 589 nm, anisotropic crystal).", "Measured on Fe2SiO4 (fayalite, Pnma): refractive index 1.88 (at 589 nm, single value for birefringent crystal).", "Measured on Fe2SiO4 (fayalite, Pnma): size of the birefringence 0.05 (at 589 nm).", "Measured on Fe2SiO4 (fayalite, Pnma): size of the birefringence 0.051 (at 589 nm)."], "structure": {"cell": {"a": 5.819, "c": 14.362}, "sites": [["Fe", "3a", 0, 0, 0], ["Fe", "9d", 0.5, 0, 0.5], ["Si", "6c", 0, 0, 0.375], ["O", "6c", 0, 0, 0.2604], ["O", "18f", 0.0243, 0.5063, 0.2529]], "relaxed_in": "r²SCAN+U (U = 2.5 eV on Fe)", "starting_structure": "a measured one from the Crystallography Open Database"}, "ground_state": {"method": "r²SCAN+U", "program": "dft", "energy_above_hull_meV_per_atom": 16, "magnetic_order": "antiferromagnetic"}, "notes_on_the_results": {"notes": ["The remaining notes are on the crystal's structure and ground state.", "The crystal's structure is within 0.1 Å of space group Fd-3m.", "The crystal's relaxation began in space group Fd-3m with 14 atoms in the primitive cell, and didn't keep that symmetry.", "The crystal lies 16 meV per atom above another structure of this formula, a measured one (COD 9000469) in space group Pnma.", "The lowest calculated mixture of competing phases rests on the fitted energy of Fe, with which that metal's compounds are usually off by 0.1 eV for each of its atoms, and seldom by over 0.3. Alloys and other metal-rich compounds of Fe are left out in r²SCAN+U, and one of them might lower the mixture."]}, "run_times": {"this_property": ["HSE06 single point (28 atoms, 25 k-points, spin-polarised): 6.8 min on 16 vCPUs (AMD EPYC).", "HSE06 DFPT permittivity and Born charges with their ground state (28 atoms, 25 k-points, further k-points of its own for the field's response, spin-polarised): 5.0 min on 32 vCPUs (AMD EPYC).", "Together these used 4.5 vCPU-hours."]}}